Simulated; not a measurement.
{"formula": "C12H6HgI2N2O2", "space_group": "Cc", "property": "electric field gradients and quadrupole couplings", "method": {"name": "r²SCAN+rVV10", "program": "dft", "known_error": "These runs use's own PAW data, which differ from the ground state's."}, "notes": ["The gradients are for atoms at rest. Vzz is the tensor's principal value of largest size. A coupling is the size of eQVzz/h, for the isotope's tabulated quadrupole moment Q (Stone, IAEA, INDC(NDS)-0833, 2021). A site's number counts its element's sites in the structure's order.", "Spin–orbit coupling is left out, which can move the gradients at and beside Hg and I. In our tests it moved some heavy elements' by next to nothing, and Bi's in Bi₂Se₃ by over half.", "We haven't compared a gradient at Hg with measurement, so the known error doesn't cover it.", "Our tests had no ²H, and no ¹⁴N in a molecule. Where water or a CH₃, NH₃ or NH₄ group turns, a measured coupling is an average, and can be far smaller.", "The remaining notes are on the crystal's structure and ground state.", "Without spin–orbit coupling, a narrow gap in r²SCAN+rVV10 of a compound of Sb, Te, Hg or Tl can be too wide as well as too narrow.", "With spin–orbit coupling a gap in r²SCAN+rVV10 is usually too narrow, so it needn't be nearer the real one than the gap without."], "structure": {"cell": {"a": 11.382, "b": 8.106, "c": 15.666, "beta": 109.11}, "sites": [["Hg", "4a", 0.0025, 0.0318, -0.0023], ["C", "4a", 0.0302, 0.3748, 0.1221], ["C", "4a", 0.06, 0.4722, 0.1994], ["C", "4a", 0.1391, 0.4092, 0.2797], ["C", "4a", 0.1608, 0.1654, 0.1979], ["C", "4a", 0.1909, 0.2533, 0.2795], ["C", "4a", 0.216, -0.0022, 0.6944], ["C", "4a", 0.2212, 0.2333, 0.6125], ["C", "4a", 0.2744, 0.182, 0.3643], ["C", "4a", 0.3037, 0.0653, 0.7715], ["C", "4a", 0.3069, 0.3093, 0.6865], ["C", "4a", 0.3493, 0.2231, 0.7668], ["C", "4a", 0.3459, 0.0252, 0.3575], ["O", "4a", 0.2884, 0.2426, 0.438], ["O", "4a", 0.4326, 0.0208, 0.9216], ["N", "4a", 0.0789, 0.2248, 0.1219], ["N", "4a", 0.1784, 0.0812, 0.6165], ["H", "4a", 0.019, 0.4062, 0.6955], ["H", "4a", 0.1622, 0.4779, 0.3426], ["H", "4a", 0.1855, 0.2964, 0.5481], ["H", "4a", 0.3386, 0.4332, 0.6801], ["H", "4a", 0.4162, 0.2759, 0.8266], ["H", "4a", 0.466, 0.0829, 0.5581], ["I", "4a", 0.0346, 0.125, 0.8417], ["I", "4a", 0.3355, 0.3303, 0.0353]], "relaxed_in": "r²SCAN+rVV10", "starting_structure": "a measured one from the Crystallography Open Database"}, "values": {"sites": {"Hg": {"Vzz_1e21_V_per_m2": 31.3, "asymmetry": 0.46, "Vzz_axis": "at 53° to its shortest bond (to N)", "isotope": "201Hg", "quadrupole_coupling_size_MHz": 293, "highest_NQR_line_MHz": 152}, "C1": {"Vzz_1e21_V_per_m2": 4.12, "asymmetry": 0.76}, "C2": {"Vzz_1e21_V_per_m2": 3.44, "asymmetry": 0.03}, "C3": {"Vzz_1e21_V_per_m2": 4.55, "asymmetry": 0.13}, "C4": {"Vzz_1e21_V_per_m2": 2.81, "asymmetry": 0.51}, "C5": {"Vzz_1e21_V_per_m2": 2.51, "asymmetry": 0.32}, "C6": {"Vzz_1e21_V_per_m2": 2.76, "asymmetry": 0.53}, "C7": {"Vzz_1e21_V_per_m2": 3.92, "asymmetry": 0.69}, "C8": {"Vzz_1e21_V_per_m2": 4.91, "asymmetry": 0.05}, "C9": {"Vzz_1e21_V_per_m2": 2.6, "asymmetry": 0.29}, "C10": {"Vzz_1e21_V_per_m2": 3.64, "asymmetry": 0.12}, "C11": {"Vzz_1e21_V_per_m2": 4.53, "asymmetry": 0.12}, "C12": {"Vzz_1e21_V_per_m2": 4.65, "asymmetry": 0.03}, "O1": {"Vzz_1e21_V_per_m2": -18.1, "asymmetry": 0.39, "isotope": "17O", "quadrupole_coupling_size_MHz": 11.2, "highest_NQR_line_MHz": 3.26}, "O2": {"Vzz_1e21_V_per_m2": -18.4, "asymmetry": 0.46, "isotope": "17O", "quadrupole_coupling_size_MHz": 11.4, "highest_NQR_line_MHz": 3.28}, "N1": {"Vzz_1e21_V_per_m2": -7.14, "asymmetry": 0.2, "isotope": "14N", "quadrupole_coupling_size_MHz": 3.53, "highest_NQR_line_MHz": 2.82}, "N2": {"Vzz_1e21_V_per_m2": -7.5, "asymmetry": 0.21, "isotope": "14N", "quadrupole_coupling_size_MHz": 3.71, "highest_NQR_line_MHz": 2.98}, "H1": {"Vzz_1e21_V_per_m2": 2.69, "asymmetry": 0.05, "isotope": "2H", "quadrupole_coupling_size_MHz": 0.186, "highest_NQR_line_MHz": 0.142}, "H2": {"Vzz_1e21_V_per_m2": 2.61, "asymmetry": 0.03, "isotope": "2H", "quadrupole_coupling_size_MHz": 0.18, "highest_NQR_line_MHz": 0.136}, "H3": {"Vzz_1e21_V_per_m2": 2.62, "asymmetry": 0.08, "isotope": "2H", "quadrupole_coupling_size_MHz": 0.181, "highest_NQR_line_MHz": 0.139}, "H4": {"Vzz_1e21_V_per_m2": 2.66, "asymmetry": 0.04, "isotope": "2H", "quadrupole_coupling_size_MHz": 0.184, "highest_NQR_line_MHz": 0.14}, "H5": {"Vzz_1e21_V_per_m2": 2.69, "asymmetry": 0.02, "isotope": "2H", "quadrupole_coupling_size_MHz": 0.186, "highest_NQR_line_MHz": 0.14}, "H6": {"Vzz_1e21_V_per_m2": 2.49, "asymmetry": 0.08, "isotope": "2H", "quadrupole_coupling_size_MHz": 0.172, "highest_NQR_line_MHz": 0.133}, "I1": {"Vzz_1e21_V_per_m2": 60.8, "asymmetry": 0.28, "isotope": "127I", "quadrupole_coupling_size_MHz": 1011, "highest_NQR_line_MHz": 299}, "I2": {"Vzz_1e21_V_per_m2": 62.0, "asymmetry": 0.02, "isotope": "127I", "quadrupole_coupling_size_MHz": 1032, "highest_NQR_line_MHz": 310}}}, "ground_state": {"method": "r²SCAN+rVV10", "program": "dft", "energy_above_hull_meV_per_atom": 266, "magnetic_order": "none"}, "run_times": {"this_property": ["r²SCAN+rVV10 single point with electric field gradients (50 atoms, 72 k-points): 3.3 min on 4 vCPUs (Intel Xeon)."]}}